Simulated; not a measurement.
{"formula": "ZnAs", "space_group": "Pbca", "property": "surface energy and band edges", "of": {"face": "(0 1 0)", "termination": "Zn, with As at 0.30 Å beneath it as cut"}, "method": {"name": "r²SCAN on a slab, with HSE06 for the band edges that are marked so", "program": "dft", "known_error": "In our tests on ten faces, ionisation energies were on average 0.4 eV off in HSE06 and 0.8 in r²SCAN, and up to 1.1 and 1.7 too low (MgO), and seven faces' affinities 0.3 and 0.4 eV off on average, and up to 0.9 and 1.2; the surface energy is untested."}, "notes": ["The cut breaks 9.3 Zn–As (2.47 Å) bonds per nm², for the two new faces together.", "The slab is bare and stoichiometric. A learned potential (PET-OMat) chose its cut and starting positions, from which r²SCAN relaxed it, with its middle held. A reconstruction may have been missed."], "values": {"surface_energy_J_per_m2": 0.6, "ionisation_energy_eV": 4.72, "electron_affinity_eV": 4.1, "ionisation_energy_hse06_eV": 4.87, "electron_affinity_hse06_eV": 3.97, "gap_at_face_eV": 0.62, "tensile_surface_stress_averaged_over_directions_N_per_m": -0.5, "outer_atoms_move_out_from_slab_middle_A": {"Zn": -0.73}}, "structure": {"cell": {"a": 5.676, "b": 7.24, "c": 7.563}, "sites": [["Zn", "8c", 0.0361, 0.1149, 0.1333], ["As", "8c", 0.1367, 0.5738, 0.8991]], "relaxed_in": "r²SCAN", "starting_structure": "a measured one from the Crystallography Open Database", "slab": {"atoms": 48, "thickness_A": 21.7, "surface_cell": {"a": 5.68, "b": 7.56, "gamma": 90.0}}}, "ground_state": {"method": "r²SCAN", "program": "dft", "energy_above_hull_meV_per_atom": 23, "magnetic_order": "none"}, "notes_on_the_results": {"notes": ["The remaining notes are on the crystal's structure and ground state.", "At its size, the gap in r²SCAN is typically 20 to 40% too narrow, by our tests, and can be under half the real one."]}, "run_times": {"this_property": ["The learned potential PET-OMat, first guess at the structure, which DFT may not use (16 atoms): 6 s on 4 vCPUs (Intel Xeon).", "The learned potential PET-OMat, screening and relaxations of candidate slabs, 4 runs: from 53 s (at most 128 atoms, 1 face) to 7.6 min (at most 128 atoms, 13 faces) on 16 vCPUs (AMD EPYC), summing to 14 min.", "r²SCAN relaxation in a fixed cell (32 atoms, 16 k-points, cell with vacuum, 4 steps): 31 s on 16 vCPUs (AMD EPYC).", "r²SCAN relaxation in a fixed cell (32 atoms, 12 k-points, cell with vacuum, 5 steps): 1.8 min on 4 vCPUs (Intel Xeon 6975P-C).", "r²SCAN single point, 4 runs: from 20 s (16 atoms, 100 k-points) to 88 s (32 atoms, 16 k-points, cell with vacuum) on 4 vCPUs (Intel Xeon), summing to 3.5 min.", "r²SCAN relaxation in a fixed cell (48 atoms, 16 k-points, cell with vacuum, 4 steps): 3.1 min on 4 vCPUs (Intel Xeon 6975P-C).", "r²SCAN relaxation in a fixed cell, 3 runs (12 k-points, cell with vacuum): from 24 s (32 atoms, 9 steps) to 2.6 min (48 atoms, 7 steps) on 16 vCPUs (AMD EPYC), summing to 4.0 min.", "r²SCAN single point, 6 runs: from 13 s (16 atoms, 100 k-points) to 2.2 min (48 atoms, 20 k-points, cell with vacuum) on 4 vCPUs (Intel Xeon), summing to 4.8 min.", "r²SCAN single point, 2 runs (48 atoms, cell with vacuum): 43 s (16 k-points) and 55 s (20 k-points) on 16 vCPUs (Intel Xeon).", "r²SCAN single point with band energies, 3 runs: from 15 s (16 atoms, 54 k-points, bands at 1 k-point) to 4.5 min (48 atoms, 20 k-points, bands at 22 k-points, cell with vacuum) on 4 vCPUs (Intel Xeon), summing to 5.1 min.", "r²SCAN single point with band energies, 2 runs (48 atoms, cell with vacuum): 2.4 min (20 k-points, bands at 22 k-points) and 3.3 min (16 k-points, bands at 16 k-points) on 16 vCPUs.", "HSE06 single point with band energies (16 atoms, 54 k-points, bands at 7 k-points): 54 s on 16 vCPUs (AMD EPYC).", "HSE06 single point, 3 runs (32 atoms, 9 k-points, cell with vacuum): 73 s to 2.1 min each on 16 vCPUs, summing to 5.0 min.", "Together these used 9.7 vCPU-hours.", "These runs were for 3 cuts of its faces together."]}}